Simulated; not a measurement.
{"formula": "CsSnCl3", "space_group": "Pm-3m", "property": "effective masses", "method": {"name": "r²SCAN+rVV10 without spin–orbit coupling or phonons, as the bare bands' conductivity masses, averaged over each edge's carriers at 300 K", "program": "The DFT code and BoltzTraP2 26.3.1", "known_error": "In our tests against HSE06 with spin–orbit coupling, r²SCAN's mean masses were 8% off for the electrons of 12 semiconductors and 13% off for the holes of nine, which were mostly too light."}, "notes": ["The distance to the next band is the least at one k-point, among the states within 0.1 eV of the edge.", "Spin–orbit coupling on its heavy atoms can change the masses markedly.", "The remaining notes are on the crystal's structure and ground state.", "A real form can lie above another if it is made at high pressure or temperature. DFT can also misrank two forms, as r²SCAN puts rutile above anatase, and hcp Co above bcc.", "With spin–orbit coupling a gap in r²SCAN+rVV10 is usually too narrow, so it needn't be nearer the real one than the gap without."], "caution": "The crystal's structure or ground state is in some doubt; see the notes after the results.", "values": {"electron_mass_mₑ": 0.33, "electron_density_of_states_mass_mₑ": 0.89, "effective_density_of_conduction_states_at_300_K_per_cm3": 2.1e+19, "conduction_bottom_at": "R", "distance_to_the_next_conduction_band_eV": 0.0, "hole_mass_mₑ": 0.093, "hole_density_of_states_mass_mₑ": 0.086, "effective_density_of_valence_states_at_300_K_per_cm3": 6.4e+17, "valence_top_at": "R", "distance_to_the_next_valence_band_eV": "over 3"}, "structure": {"cell": {"a": 5.521}, "sites": [["Cs", "1a", 0, 0, 0], ["Sn", "1b", 0.5, 0.5, 0.5], ["Cl", "3c", 0, 0.5, 0.5]], "relaxed_in": "r²SCAN+rVV10", "starting_structure": "a calculated one from the Materials Project"}, "ground_state": {"method": "r²SCAN+rVV10", "program": "dft", "energy_above_hull_meV_per_atom": 27, "magnetic_order": "none"}, "notes_on_the_results": {"notes": ["Three bands meet at the conduction bottom.", "Holes, whose edge lies at R: 0.093 mₑ in all directions. Their density-of-states mass, with all bands and valleys, is 0.086 mₑ. At the edge's own wavevector, the next band lies 3.70 eV lower. Among the states within 0.1 eV of the edge, that vertical distance falls to about 3.60 eV.", "The remaining notes are on the crystal's structure and ground state.", "The crystal lies 27 meV per atom above another structure of this formula, a measured one (COD 1527954) in space group P2_1/c.", "At its size, the gap in r²SCAN+rVV10 is typically 20 to 40% too narrow, by our tests, and can be under half the real one."]}, "run_times": {"this_property": ["r²SCAN+rVV10 single point with band energies, 4 runs (5 atoms, 128 k-points): from 5 s (bands at 1 k-point) to 12 s (bands at 99 k-points) on 4 vCPUs (AMD EPYC), summing to 34 s.", "r²SCAN+rVV10 single point with band energies, 3 runs (5 atoms, 128 k-points): from 6 s to 8 s (both of those: bands at 320 k-points) on 16 vCPUs (AMD EPYC), summing to 21 s.", "BoltzTraP2, band interpolation and Boltzmann transport (5 atoms, 4 bands, 397 irreducible k-points): 19 s on 4 vCPUs (AMD EPYC).", "Together these used 9.1 vCPU-minutes."]}}